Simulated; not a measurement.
{"formula": "SnO2", "space_group": "P4_2/mnm", "property": "point defect", "of": {"defect": "Ni on Sn's site"}, "method": {"name": "r²SCAN supercell at one k-point, searched from several starting structures in PBEsol, relaxed in VASP, given its energies by single points in our DFT code, corrected for its size, and set against HSE06's band edges, with VASP's changes of energy in a larger supercell of 144 atoms", "program": "VASP 6.6.1 for the supercells' structures, with our DFT code for their energies, our DFT code for the band edges and the permittivity, and pydefect 0.10.1 for the correction", "known_error": "Twenty-nine levels of Ti to Cu, nearly all in tetrahedral semiconductors, were 0.2 eV from measured ones on average, but both in gaps of over 3.5 eV were 0.8 too high; formation energies were 0.5 eV off for Schottky and Frenkel pairs, nearly all in halides, and a like calculation of neutral oxygen vacancies was 0.8 eV off; those tests had no larger supercell. All those tests but the oxygen vacancies' had VASP's energies for the supercells, and not our DFT code's. The cells weren't relaxed again in our DFT code, which would usually change the energies only slightly. A capture's relaxation and emission peak are more sensitive to that."}, "notes": ["Charges from +2 to −4 were calculated, in a supercell of 72 atoms whose images lie 9.5 Å apart. There, at one mean-value k-point, away from Γ, VASP relaxed 36 defect structures with PBEsol, and then, with r²SCAN, the best at each charge that the defect held. A relaxation stops, often at its first step in the second functional, once it is predicted to gain under 4 meV more in the first or 8 meV in the second, and that gain is counted. One that runs out of steps may have up to 50 meV left. The size correction (after Kumagai and Oba) uses a static permittivity of 9.6 to 11.9 by axis.", "O₂ is taken as no richer than at 1000 K and 1 bar, and all else is at 0 K.", "The remaining notes are on the crystal's structure and ground state.", "The gap of an oxide of Zn, Cd, In or tetravalent Sn in r²SCAN is often half the real one."], "caution": "Some of these results are doubtful; see the notes after them.", "structure": {"cell": {"a": 4.76, "c": 3.201}, "sites": [["Sn", "2a", 0, 0, 0], ["O", "4f", 0.3059, 0.3059, 0]], "relaxed_in": "r²SCAN", "starting_structure": "a measured one from the Crystallography Open Database"}, "values": {"host_band_gap_eV": 2.84, "stable_charges": null, "transition_levels": [{"charges": "+2/0", "above_valence_band_eV": null, "below_conduction_band_eV": null}, {"charges": "0/-1", "above_valence_band_eV": 2.03, "below_conduction_band_eV": 0.81}, {"charges": "-1/-2", "above_valence_band_eV": 2.58, "below_conduction_band_eV": 0.26}], "formation_energy_with_fermi_level_at_valence_band_top_eV": {"+2": null, "0": 2.1, "-1": 4.14, "-2": 6.71}, "formation_energy_with_fermi_level_in_mid_gap_eV": 2.1, "growth_for_these_energies": {"favours_the_defect": "most", "chemical_potentials_from_elements_at_0_K_eV": {"Ni": -1.24, "Sn": -3.41}, "in_equilibrium_with": ["O₂ gas at 1000 K and 1 bar", "solid NiO from the Materials Project"]}, "unpaired_electrons": {"+2": 0, "0": 0, "-1": 1, "-2": 2}, "capture_of_a_carrier": {"charge_before": -1, "captures": "hole", "zero_phonon_line_eV": 2.03, "relaxation_energy_eV": 0.65, "mean_phonon_energy_meV": 64, "huang_rhys_factor": 10.3, "classical_barrier_to_nonradiative_capture_eV": 0.73, "emission_peak_if_radiative_eV": 1.38, "emission_width_at_300_K_eV": 0.52}}, "ground_state": {"method": "r²SCAN", "program": "our DFT code", "energy_above_hull_meV_per_atom": 0, "magnetic_order": "none"}, "notes_on_the_results": {"notes": ["Aligned by the mean electrostatic potential, HSE06's valence-band top lies 0.90 eV below r²SCAN's, and its conduction-band bottom 0.15 eV above r²SCAN's, whose gap is 1.80 eV with the supercell's settings. These values leave out spin–orbit coupling, which hardly changes the ground state's gap. Unless it is said below, a deep level stays put while those edges move, so its depth changes by that edge's shift.", "The formation energies and levels are from single points in our DFT code with r²SCAN, at the same k-point, on the structures that VASP relaxed: the perfect cell's and the defect's at charges of +2, +1, 0, −1 and −2. The elements' energies are our DFT code's too, as the chemical potentials are. The structures, the spins, the orbitals that decide which states count, the changes in the larger supercell and the relaxation that follows a capture are VASP's. So are r²SCAN's own gap and band edges above, and the energy by which the perfect crystal traps a carrier, which therefore compares only roughly with the energies here.", "With r²SCAN, VASP also relaxed the states that are stable or nearly so in a larger supercell, of 144 atoms whose images lie 13.5 Å apart, and corrected them likewise. That changed their energies by +0.07 eV at +2, −0.02 eV at +1, −0.02 eV at 0, −0.01 eV at −1 and +0.07 eV at −2. The results include those changes, while the structures, the relaxation that follows a capture and any other state's energy are the first cell's. Counting from the valence-band top, the first cell alone gave (+2/0) at 0.27 eV; (0/−1) at 2.03 eV; (−1/−2) at 2.50 eV. Not all of that is settled.", "At a charge of −2, with two unpaired electrons and 86% of the atoms' spin on one Ni, it has 6 O at 2.05 to 2.08 Å, where Sn had 6 O at 2.06 Å. At a charge of −1, with one unpaired electron and 76% of the atoms' spin on one Ni, it has 6 O at 1.93 to 2.05 Å, where Sn had 6 O at 2.06 Å. At a charge of 0, it has 6 O at 1.93 Å, where Sn had 6 O at 2.06 Å. At a charge of +2, it has 6 O at 1.83 to 1.94 Å, where Sn had 6 O at 2.06 Å, and one O atom has moved 1.0 Å off its site.", "At a charge of −1 the defect can capture a hole from the valence-band top, which frees 2.03 eV. The atoms then move, by 1.3 amu^½ Å in mass-weighted distance, and give 0.65 eV to phonons, so the emission peaks at 1.38 eV. Of that relaxation, 0.27 eV is the correction for the cell's size, mostly for the ions' polarisation beyond it. The motion and its forces are only those within the cell. By the forces that set off that motion, the phonons' mean energy is 64 meV, and so the Huang–Rhys factor is 10. That makes the band 0.48 eV wide at half its height in the cold, and 0.52 eV at 300 K. The two states' parabolas cross 0.73 eV up, which is the classical barrier to capture without light. Any error in HSE06's gap passes into these energies. Stiff modes rule the phonons' mean energy, so the Huang–Rhys factor is a lower bound. This isn't the light of a transition within Ni's own d or f shells, which wasn't calculated. The hole is taken from its band's edge, though by this method it first traps itself in this crystal, by 0.19 eV, which would lower the zero-phonon line by as much. In our tests in GaN, this method's emission peaks were 0.15 to 0.9 eV too low.", "Where Ni has a partly filled d or f shell, its levels are less sure, since r²SCAN misplaces such a shell. That near the conduction-band bottom, and at so high a charge, (−1/−2) may not lie in the gap at all, given the error of the correction for the cell's size.", "This method gives each carrier all of its band edge's move from r²SCAN to HSE06, or none of it, though a carrier may really take a part. Carriers that several atoms near the defect share, or that spread widely only in the larger supercell, are given none, which may leave the calculated state too low at a charge of +2 and +1. Carriers in a wide orbital are given all of it, which raises the calculated state by 0.9 eV at a charge of +1, and may be too much. So the energy at a charge of +2 or +1 turns on that, and isn't settled. That leaves the list of stable charges and the level (+2/0) unsettled.", "These numbers aren't settled, and are only for information. The charges that came out stable are +2, 0, −1 and −2. With the Fermi level at the valence-band top, the formation energy came out at 1.65 eV at a charge of +2 and 2.25 eV at +1. Counted from the valence-band top, the runs put the level (+2/0) at 0.22 eV.", "By this method, the last hole at a charge of +2 is bound hardly more deeply, if at all, than one that traps itself in the perfect crystal, which gains 0.19 eV with its self-interaction avoided. So it may belong or pass to the host, and that charge may not be stable. Only the nearest neighbours are listed, so longer bonds may be left out. HSE06 often makes so wide a gap too narrow, by a few tenths of an eV or, in the widest, by over 2 eV, so levels may lie further from one edge or both than is given, and one just inside the true gap may be missed. The edges' error also passes into the formation energies of charged states, and of those with a shallow or localised carrier."]}, "run_times": {"this_property": ["Our DFT code, r²SCAN single point, 7 runs: from 2 s (6 atoms, 175 k-points) to 55 s (72 atoms, 1 k-point, spin-polarised, charged cell) on 4 vCPUs, summing to 3.5 min.", "Our DFT code, HSE06 single point (6 atoms, 175 k-points): 9 s on 16 vCPUs (AMD EPYC).", "Our DFT code, r²SCAN single point with band energies (6 atoms, 250 k-points, bands at 4 k-points): 5 s on 4 vCPUs (AMD EPYC).", "Our DFT code, r²SCAN DFPT Γ-point phonons, permittivity and Born charges with their ground state (6 atoms, 192 k-points, further k-points of its own for the field's response): 4 s on one H100 GPU.", "pydefect, finite-size charge corrections, 42 runs: 2 to 3 s each on 4 vCPUs, summing to 87 s.", "Its runs, timed or not, include those on the perfect crystal, and any on an element, but not those behind its hull of competing phases."]}}